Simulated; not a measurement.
{"formula": "YPt5Si", "space_group": "P4/mmm", "property": "orbital make-up of the electronic states", "method": {"name": "r²SCAN, with Löwdin's projections of the states", "program": "our DFT code", "known_error": "In our tests on 61 crystals, our DFT code and VASP agreed within 0.05 eV on a centre and 1 point on a share nine times in ten, but another choice of orbitals often changes a share by 10 to 60% of itself, and typically moves a centre by 0.1 eV, or by 0.3 for an early metal's d and 0.7 for a metal's p."}, "notes": ["Our DFT code projects the states on free atoms' orbitals, made orthogonal by Löwdin's method, and our own script averages over energy, so counts and shares are approximate.", "A shell's centre is the mean energy of the middle 80% of its filled states, over all its element's atoms, and its marks are the means around their 10% and 90% points. Its count includes its share of the bonds, so a formally empty shell has one too.", "Energies are from the Fermi level, and states are counted down to −12 eV, or −17 for Y 4d and Si 3p. A shell may have gaps between its marks, so its centre is a mean and needn't be a level. Weight in a distant band can pull a mark far out, and the centre too.", "Densities of states are of both spins, and are converged to about 5%, except beside narrow peaks and in dips. Those at the Fermi level are averaged over about 0.1 eV, so beside a steep edge they take in its tail.", "The rest of the states lies in shells that aren't named, such as most elements' outer s, or in no orbital, as between the atoms. Most metals' empty p shells aren't projected on, so their neighbours' counts and shares take in part of that weight.", "The d shell of Y is wide enough to take in part of the neighbours' states, so its weight in the filled states and at the Fermi level can be too high.", "These states are calculated without spin–orbit coupling, which would split Pt 5d."], "values": {"filled_shells": {"Y 4d": {"electrons_per_atom": 2.2, "centre_eV": -3.3, "lower_mark_eV": -5.7, "upper_mark_eV": -1.0}, "Pt 5d": {"electrons_per_atom": 9.0, "centre_eV": -3.26, "lower_mark_eV": -5.5, "upper_mark_eV": -1.2}, "Si 3p": {"electrons_per_atom": 2.8, "centre_eV": -5.05, "lower_mark_eV": -7.2, "upper_mark_eV": -1.4}}, "states_at_the_fermi_level_per_eV_per_atom": 0.22, "mean_states_per_eV_per_atom_in_ranges_from_the_fermi_level": {"−1.5 to 0 eV": 0.71, "−0.3 to 0 eV": 0.32, "0 to 0.3 eV": 0.21, "0 to 1.5 eV": 0.23}, "shares_at_the_fermi_level_percent": {"Pt 5d": 58, "Y 4d": 8, "Si 3p": 7, "the rest": 27}, "states_at_the_fermi_level_per_eV_per_atom_of_its_element": {"Y 4d": 0.12, "Pt 5d": 0.18, "Si 3p": 0.11}}, "structure": {"cell": {"a": 4.009, "c": 7.171}, "sites": [["Y", "1a", 0, 0, 0], ["Pt", "1c", 0.5, 0.5, 0], ["Pt", "4i", 0, 0.5, 0.2994], ["Si", "1d", 0.5, 0.5, 0.5]], "relaxed_in": "r²SCAN", "starting_structure": "a calculated one from the Alexandria database"}, "ground_state": {"method": "r²SCAN", "program": "our DFT code", "energy_above_hull_meV_per_atom": 0, "magnetic_order": "none"}, "notes_on_the_results": {"notes": ["Within 1.5 eV of the Fermi level the density of states, per eV and atom and averaged over about 0.1 eV, is highest (1.45) at the lower end of that range. Within 1.5 eV of the Fermi level it is lowest (0.10) at +0.50 eV."]}, "run_times": {"this_property": ["Our DFT code, r²SCAN single point with density of states (7 atoms, 405 k-points, 2,304-point k-mesh for the density of states): 30 s on 4 vCPUs (AMD EPYC)."]}}